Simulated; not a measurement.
{"material": "amorphous Sb₃₈Ge₂₃S₃₉", "nominal_atomic_percent": {"Ge": 23.0, "S": 39.0, "Sb": 38.0}, "how_its_cells_were_made": "A learned potential (a NEP) cooled 6 melts of about 100 atoms (starting temperature 1200 K) at 0.7 K/ps, under 0.3 GPa, and another, PET-MAD, annealed them. VASP, in r²SCAN+rVV10 without spin, then relaxed each glass's atoms and volume at 0 K. The melts were cooled under a load, which was chosen to bring six trial glasses near their measured densities. So fast a quench leaves more disorder than a real glass has, and the composition may really crystallise or unmix.", "cell": "Number 3 of 6. One cell's values scatter about the glass's.", "atoms_in_the_cell": {"Ge": 23, "S": 39, "Sb": 38}, "structure": {"method": "A learned potential's quench, last relaxed in r²SCAN+rVV10 by our DFT code.", "cubic_cell_side_angstrom": 13.949, "positions_angstrom": {"Ge": [[0.62, 6.87, 8.7], [2.16, 8.17, 5.93], [4.53, 6.07, 0.05], [6.93, 11.48, 9.84], [4.08, 1.09, 0.78], [2.69, 10.05, 7.64], [4.49, 11.65, 2.39], [8.39, 10.06, 13.12], [3.52, 8.16, 2.87], [7.47, 13.06, 3.05], [4.28, 11.92, 11.81], [10.05, 11.52, 10.48], [7.71, 2.08, 6.48], [12.98, 7.25, 1.97], [2.32, 5.11, 0.84], [0.46, 3.88, 3.65], [5.87, 3.72, 5.89], [2.53, 4.85, 6.86], [3.78, 0.29, 12.45], [5.09, 10.99, 4.74], [13.21, 10.26, 8.95], [6.01, 2.05, 2.08], [12.25, 9.07, 12.89]], "S": [[10.73, 5.58, 7.53], [9.27, 0.09, 2.16], [7.0, 9.86, 8.17], [12.6, 5.6, 0.25], [10.9, 8.62, 0.96], [0.49, 8.59, 0.0], [0.56, 11.16, 7.41], [3.46, 6.28, 5.46], [9.26, 12.33, 12.88], [0.25, 1.49, 6.21], [3.45, 11.67, 6.09], [8.89, 2.63, 4.63], [3.57, 9.94, 1.27], [3.04, 13.33, 1.91], [5.19, 8.8, 4.47], [13.2, 10.72, 2.91], [2.71, 6.11, 8.81], [11.33, 9.61, 7.94], [13.47, 0.3, 2.54], [4.56, 11.96, 9.52], [12.38, 11.44, 13.61], [2.32, 2.48, 3.51], [6.44, 12.05, 1.31], [1.33, 5.79, 2.78], [5.99, 0.61, 3.81], [2.17, 11.1, 11.98], [12.56, 11.59, 10.56], [0.93, 3.14, 12.28], [10.42, 4.52, 11.4], [0.1, 7.17, 6.55], [12.56, 1.73, 10.05], [4.01, 3.16, 7.09], [3.73, 7.16, 12.17], [5.28, 4.03, 13.32], [0.4, 8.61, 10.04], [13.46, 5.14, 9.56], [6.02, 10.44, 11.91], [9.52, 9.37, 11.24], [1.64, 9.0, 3.95]], "Sb": [[9.23, 7.54, 7.39], [9.0, 0.84, 10.43], [1.79, 2.51, 0.83], [5.14, 4.28, 3.33], [2.09, 2.89, 10.07], [12.41, 2.53, 2.31], [10.29, 13.14, 7.75], [5.86, 7.51, 10.96], [11.29, 6.26, 9.83], [11.1, 2.15, 11.91], [11.16, 1.67, 4.82], [0.64, 5.75, 12.8], [7.3, 13.87, 12.56], [4.78, 1.91, 10.67], [6.45, 7.65, 1.04], [8.31, 1.8, 0.61], [0.78, 10.86, 0.83], [13.92, 4.0, 6.28], [4.11, 0.22, 8.43], [6.72, 6.04, 7.24], [1.25, 13.42, 12.02], [1.29, 0.22, 9.26], [12.13, 9.91, 5.54], [11.29, 1.98, 7.84], [7.84, 11.45, 5.12], [6.12, 4.87, 9.84], [7.28, 6.17, 3.38], [8.69, 6.52, 13.59], [8.8, 3.14, 8.72], [7.57, 4.17, 12.34], [9.81, 8.27, 4.6], [9.41, 4.85, 2.0], [1.3, 0.34, 4.25], [5.07, 8.31, 8.25], [11.26, 5.9, 3.89], [10.71, 12.5, 4.96], [11.09, 10.96, 1.73], [7.46, 13.43, 7.2]]}}, "density": {"method": "The volume that VASP's r²SCAN+rVV10 gave after the learned potential's quench.", "known_error": "It was about 4% under the measured density in 32 chalcogenide glasses and films.", "g_per_cm3": 4.62}, "thermal_conductivity": {"method": "Calculated by the harmonic theory of Allen and Feldman, in r²SCAN+rVV10 without spin, by our plane-wave PAW DFT code. That relaxed the cell's atoms again at its volume, to 0.003 eV/Å, and found its force constants by perturbation theory, at 300 eV and Γ. They were interpolated to 4×4×4 wavevectors. The long-ranged forces of the Born charges are left out in this cell, where the filled and empty levels at that k-point, which may be a defect's, lie within 0.5 eV, and the levels there are smeared by 0.05 eV. A mode's diffusivity sums its couplings to the others by the heat flux, and we gave that sum's delta function a Gaussian's standard deviation of 0.46 meV, which is four spacings of the lower half of the modes. The modes have Bose–Einstein statistics, and the structure is frozen at every temperature. Anharmonicity, the long free paths of sound waves, any electrons' heat and a film's interfaces are left out.", "known_error": "It usually reads low, and it failed its check on changes. For about 35 chalcogenide glasses and films at room temperature, it gave a median of about 0.75 of the measured value, and 0.6 to 1.15 for eight in ten. Most bulk selenides read about 0.7, as did Ge₂Sb₂Te₅, the best-measured film, while one laboratory's films and two Te-rich glasses mostly read high. It followed the changes among bulk Ge–Ga–Se glasses, but among like tellurides it did worse than assuming none. Other temperatures are unchecked, and many such glasses soften or crystallise below 600 K.", "at_300_k_w_per_m_k": 0.168, "along_x_y_and_z_at_300_k_w_per_m_k": [0.172, 0.163, 0.168], "by_temperature_w_per_m_k": {"100 K": 0.148, "150 K": 0.159, "200 K": 0.164, "250 K": 0.166, "300 K": 0.168, "400 K": 0.169, "500 K": 0.17, "600 K": 0.17}}, "run_times": ["r²SCAN+rVV10 relaxation, perturbation theory and Allen–Feldman sums in our DFT code (100 atoms): 584 s on 16 vCPUs (AMD EPYC)."]}